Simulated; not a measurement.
{"material": "Fm-3m Fe₃Al(100) on P4/mmm FePt(001)", "family": "joints between two conductors", "design": {"substrate": "FePt", "film": "Fe3Al", "fit": 1}, "method": "One abrupt interface between two stoichiometric slabs in vacuum, at 0 K, with the film strained to the substrate. Indices are on the axes of each space group's standard setting. Each crystal was relaxed beforehand in r²SCAN+rVV10 in VASP. The learned potential PET-MAD ranked its faces and endings, and with D3 chose the arrangement, and but for magnetic metals and some other magnets set the film's thinning and inner displacements and each slab's far face, which DFT holds as they are. r²SCAN+rVV10 in our DFT code (PAW, 480 eV, dipole correction) relaxed up to 6 Å on each side of the interface, and the same atoms of each slab alone, for up to three pairs of endings. The values are those of the pair with the highest work of separation less the cost of its two cuts, which is the potential's less what the bare slabs gain in DFT.", "check_against_measurements": {"summary": "The works were compared with published values for 30 pairs. The 6 pairs of solid elements, whose values rest on estimated surface energies, were 0.27 J/m² off (root mean square), but the 24 of a metal on a carbide, nitride or boride, mostly measured as liquid drops and then raised by 28% (the median by which the solid metals' calculated surface energies exceed their liquids' measured surface tensions), were 1.3 J/m² too high on average, and their differences hardly beat predicting none (1.15 against 1.26 J/m²). The work functions of 41 faces, nearly all of elements, were 0.31 eV off, and 0.11 eV too low on average. Works between other compounds, and the distance, are unchecked. About a fifth of the library was added after this comparison: most of its magnets, ordered alloys and semimetals, every crystal of over 24 atoms, and those with Pr, Nd or a noble gas.", "properties": {"work of separation": {"bar": "missed, with an error in a change of 1.18 J/m², against a bar of 0.45 and 1.44 for predicting no change", "least_change_taken_as_resolved": "1.45 J/m²"}, "contact potential": {"bar": "missed, with an error in a change of 0.41 eV, against a bar of 0.30 and 0.82 for predicting no change", "least_change_taken_as_resolved": "0.45 eV"}}}, "warnings": ["r²SCAN often makes a magnetic metal's moments too large, as it may Fe₃Al's.", "Only one relative direction of the two magnets' spins was tried, with their net moments parallel.", "Nothing tests how far the two crystals would react in time, or whether this interface could be grown. Other faces, endings or oxygen contents can give very different values."], "substrate": {"formula": "FePt", "space_group": "P4/mmm", "lattice_lengths_A": [2.727, 2.727, 3.709], "face": "(001)", "cells_in_the_ending": 1, "outer_planes_before_relaxing": "Fe, Pt at 1.9 Å", "on_the_relaxed_bare_face": "each element's outermost atom lies at a depth of 0.0 Å for Fe and 1.8 Å for Pt", "bare_work_function_eV": 4.52}, "film": {"formula": "Fe3Al", "space_group": "Fm-3m", "lattice_lengths_A": [5.755, 5.755, 5.755], "face": "(100)", "cells_in_the_ending": 1, "outer_planes_before_relaxing": "Fe₂, FeAl at 1.4 Å, Fe₂ at 2.9 Å", "on_the_relaxed_bare_face": "each element's outermost atom lies at a depth of 0.0 Å for Fe and 1.5 Å for Al", "note": "The lattice lengths are the unstrained crystal's, and the bare levels the strained film's.", "bare_work_function_eV": 4.04}, "fit": "4 cells of Fe₃Al(100) on 9 of FePt(001), with [01-1] along [100], in 66.9 Å² and 136 atoms; the film is strained by +0.5% and +0.5% in the plane and −0.6% along its normal", "values": {"work_of_separation_J_per_m2": 4.55, "shortest_distance_across_A": 2.26, "contact_potential_eV": -0.49}, "standard_errors": {}, "definitions": {"work_of_separation_J_per_m2": "The energy to part the interface into two relaxed slabs, with the film still strained.", "shortest_distance_across_A": "The shortest distance between an atom of the substrate and one of the film.", "contact_potential_eV": "The film's work function less the substrate's, on the bare faces that join."}, "search": ["the learned potential PET-MAD, with D3's dispersion, relaxed 32 placings of 4 pairs of endings, and has a work of separation of 7.78 J/m² for this one", "FePt ends, before relaxing and in one cell of its face, in Fe, Pt at 1.9 Å", "Fe₃Al ends, before relaxing and in one cell of its face, in Fe₂, FeAl at 1.4 Å, Fe₂ at 2.9 Å", "the potential has no spin, and was given Cr in place of Fe", "in the search, ferromagnetic FePt kept its bulk's structure throughout", "in the search, magnetic Fe₃Al kept its bulk's structure throughout"], "other_endings": [], "bonding": "shortest distance across 2.26 Å (Fe–Fe, the film's atom first); contacts within 1.17 times their covalent radii and 0.7 Å of both atoms' shortest: Fe–Fe 35.9 per nm² at 2.26–2.64 Å", "magnetism": ["bulk Fe₃Al is ferromagnetic, with 2.6 µB on Fe and 7.3 µB for each formula unit, which came lowest from 10 collinear starts in VASP's r²SCAN before it was relaxed, by 131 meV for each magnetic atom; longer and non-collinear orders weren't tried, and the real crystal's may differ", "in our DFT code's spheres, which differ from VASP's, its magnetic atoms nearest the interface have 2.7 to 2.8 µB on Fe, against 3.1 µB on Fe at the bare face; inside the slab they have 2.6 µB on Fe", "with spins started as in the bulk, the joined cell has 246.9 µB, and its parts 252.5"], "moments_of_the_structures_atoms_bohr_magnetons": [0.29, 3.34, 0.39, 3.27, 0.4, 3.24, 0.38, 3.12, 0.29, 3.34, 0.39, 3.27, 0.4, 3.27, 0.38, 2.96, 0.29, 3.34, 0.39, 3.27, 0.4, 3.24, 0.39, 3.12, 0.29, 3.34, 0.39, 3.27, 0.4, 3.27, 0.38, 2.96, 0.29, 3.34, 0.39, 3.27, 0.4, 3.28, 0.38, 3.12, 0.29, 3.34, 0.39, 3.27, 0.4, 3.27, 0.39, 2.96, 0.29, 3.34, 0.39, 3.27, 0.4, 3.24, 0.39, 3.12, 0.29, 3.34, 0.39, 3.27, 0.4, 3.27, 0.39, 2.96, 0.29, 3.34, 0.39, 3.27, 0.41, 3.24, 0.39, 3.12, 3.02, -0.1, 2.54, 2.54, 2.62, -0.11, 2.64, 2.64, 2.59, -0.11, 2.51, 2.51, 2.72, -0.09, 2.73, 2.73, 3.02, -0.1, 2.56, 2.54, 2.62, -0.11, 2.64, 2.55, 2.67, -0.11, 2.76, 2.51, 2.72, -0.12, 2.73, 2.79, 3.02, -0.1, 2.54, 2.56, 2.62, -0.11, 2.55, 2.64, 2.67, -0.11, 2.51, 2.76, 2.72, -0.12, 2.79, 2.73, 3.02, -0.1, 2.56, 2.56, 2.62, -0.11, 2.55, 2.55, 2.55, -0.11, 2.76, 2.76, 2.72, -0.14, 2.79, 2.79], "structure": {"cell_A": [[8.182, 0.0, 0.0], [0.0, 8.182, 0.0], [0.0, 0.0, 38.4]], "symbols": "Pt Fe Pt Fe Pt Fe Pt Fe Pt Fe Pt Fe Pt Fe Pt Fe Pt Fe Pt Fe Pt Fe Pt Fe Pt Fe Pt Fe Pt Fe Pt Fe Pt Fe Pt Fe Pt Fe Pt Fe Pt Fe Pt Fe Pt Fe Pt Fe Pt Fe Pt Fe Pt Fe Pt Fe Pt Fe Pt Fe Pt Fe Pt Fe Pt Fe Pt Fe Pt Fe Pt Fe Fe Al Fe Fe Fe Al Fe Fe Fe Al Fe Fe Fe Al Fe Fe Fe Al Fe Fe Fe Al Fe Fe Fe Al Fe Fe Fe Al Fe Fe Fe Al Fe Fe Fe Al Fe Fe Fe Al Fe Fe Fe Al Fe Fe Fe Al Fe Fe Fe Al Fe Fe Fe Al Fe Fe Fe Al Fe Fe", "substrate_atoms": 72, "positions_from_the_learned_potential_A": [[1.36, 1.36, 6.87], [0.0, 0.0, 8.72], [1.36, 1.36, 10.58], [0.0, 0.0, 12.43], [1.36, 1.36, 14.29], [0.0, 0.0, 16.14], [1.36, 1.36, 18.0], [0.0, 0.0, 19.85], [1.36, 4.09, 6.87], [0.0, 2.73, 8.72], [1.36, 4.09, 10.58], [0.0, 2.73, 12.43], [1.36, 4.09, 14.29], [0.0, 2.73, 16.14], [1.36, 4.09, 18.0], [0.0, 2.73, 19.85], [1.36, 6.82, 6.87], [0.0, 5.45, 8.72], [1.36, 6.82, 10.58], [0.0, 5.45, 12.43], [1.36, 6.82, 14.29], [0.0, 5.45, 16.14], [1.36, 6.82, 18.0], [0.0, 5.45, 19.85], [4.09, 1.36, 6.87], [2.73, 0.0, 8.72], [4.09, 1.36, 10.58], [2.73, 0.0, 12.43], [4.09, 1.36, 14.29], [2.73, 0.0, 16.14], [4.09, 1.36, 18.0], [2.73, 0.0, 19.85], [4.09, 4.09, 6.87], [2.73, 2.73, 8.72], [4.09, 4.09, 10.58], [2.73, 2.73, 12.43], [4.09, 4.09, 14.29], [2.73, 2.73, 16.14], [4.09, 4.09, 18.0], [2.73, 2.73, 19.85], [4.09, 6.82, 6.87], [2.73, 5.45, 8.72], [4.09, 6.82, 10.58], [2.73, 5.45, 12.43], [4.09, 6.82, 14.29], [2.73, 5.45, 16.14], [4.09, 6.82, 18.0], [2.73, 5.45, 19.85], [6.82, 1.36, 6.87], [5.45, 0.0, 8.72], [6.82, 1.36, 10.58], [5.45, 0.0, 12.43], [6.82, 1.36, 14.29], [5.45, 0.0, 16.14], [6.82, 1.36, 18.0], [5.45, 0.0, 19.85], [6.82, 4.09, 6.87], [5.45, 2.73, 8.72], [6.82, 4.09, 10.58], [5.45, 2.73, 12.43], [6.82, 4.09, 14.29], [5.45, 2.73, 16.14], [6.82, 4.09, 18.0], [5.45, 2.73, 19.85], [6.82, 6.82, 6.87], [5.45, 5.45, 8.72], [6.82, 6.82, 10.58], [5.45, 5.45, 12.43], [6.82, 6.82, 14.29], [5.45, 5.45, 16.14], [6.82, 6.82, 18.0], [5.45, 5.45, 19.85], [2.73, 2.72, 31.53], [4.77, 0.68, 31.53], [2.73, 0.68, 30.1], [4.77, 2.72, 30.1], [4.77, 0.68, 28.67], [2.73, 2.72, 28.67], [4.77, 2.72, 27.24], [2.73, 0.68, 27.24], [2.73, 2.72, 25.81], [4.77, 0.68, 25.81], [2.73, 0.68, 24.38], [4.77, 2.72, 24.38], [4.77, 0.68, 22.95], [2.73, 2.72, 22.95], [4.77, 2.72, 21.52], [2.73, 0.68, 21.52], [6.82, 2.72, 31.53], [0.68, 0.68, 31.53], [6.82, 0.68, 30.1], [0.68, 2.72, 30.1], [0.68, 0.68, 28.67], [6.82, 2.72, 28.67], [0.68, 2.72, 27.24], [6.82, 0.68, 27.24], [6.82, 2.72, 25.81], [0.68, 0.68, 25.81], [6.82, 0.68, 24.38], [0.68, 2.72, 24.38], [0.68, 0.68, 22.95], [6.82, 2.72, 22.95], [0.68, 2.72, 21.52], [6.82, 0.68, 21.52], [2.73, 6.82, 31.53], [4.77, 4.77, 31.53], [2.73, 4.77, 30.1], [4.77, 6.82, 30.1], [4.77, 4.77, 28.67], [2.73, 6.82, 28.67], [4.77, 6.82, 27.24], [2.73, 4.77, 27.24], [2.73, 6.82, 25.81], [4.77, 4.77, 25.81], [2.73, 4.77, 24.38], [4.77, 6.82, 24.38], [4.77, 4.77, 22.95], [2.73, 6.82, 22.95], [4.77, 6.82, 21.52], [2.73, 4.77, 21.52], [6.82, 6.82, 31.53], [0.68, 4.77, 31.53], [6.82, 4.77, 30.1], [0.68, 6.82, 30.1], [0.68, 4.77, 28.67], [6.82, 6.82, 28.67], [0.68, 6.82, 27.24], [6.82, 4.77, 27.24], [6.82, 6.82, 25.81], [0.68, 4.77, 25.81], [6.82, 4.77, 24.38], [0.68, 6.82, 24.38], [0.68, 4.77, 22.95], [6.82, 6.82, 22.95], [0.68, 6.82, 21.52], [6.82, 4.77, 21.52]], "relaxed_positions_A": [[1.36, 1.36, 6.87], [0.0, 0.0, 8.72], [1.36, 1.36, 10.58], [0.0, 0.0, 12.43], [1.36, 1.36, 14.29], [-0.03, -0.03, 16.13], [1.37, 1.37, 17.96], [0.06, 0.06, 19.89], [1.36, 4.09, 6.87], [0.0, 2.73, 8.72], [1.36, 4.09, 10.58], [0.0, 2.73, 12.43], [1.36, 4.09, 14.29], [-0.02, 2.73, 16.12], [1.37, 4.09, 17.96], [-0.04, 2.73, 19.66], [1.36, 6.82, 6.87], [0.0, 5.45, 8.72], [1.36, 6.82, 10.58], [0.0, 5.45, 12.43], [1.36, 6.82, 14.29], [-0.03, 5.48, 16.13], [1.33, 6.82, 17.95], [0.06, 5.4, 19.89], [4.09, 1.36, 6.87], [2.73, 0.0, 8.72], [4.09, 1.36, 10.58], [2.73, 0.0, 12.43], [4.09, 1.36, 14.29], [2.73, -0.02, 16.12], [4.09, 1.37, 17.96], [2.73, -0.04, 19.66], [4.09, 4.09, 6.87], [2.73, 2.73, 8.72], [4.09, 4.09, 10.58], [2.73, 2.73, 12.43], [4.09, 4.09, 14.29], [2.73, 2.73, 16.11], [4.09, 4.09, 17.96], [2.73, 2.73, 19.96], [4.09, 6.82, 6.87], [2.73, 5.45, 8.72], [4.09, 6.82, 10.58], [2.73, 5.45, 12.43], [4.09, 6.82, 14.29], [2.73, 5.48, 16.12], [4.12, 6.82, 17.95], [2.73, 5.5, 19.66], [6.82, 1.36, 6.87], [5.45, 0.0, 8.72], [6.82, 1.36, 10.58], [5.45, 0.0, 12.43], [6.82, 1.36, 14.29], [5.48, -0.03, 16.13], [6.82, 1.33, 17.95], [5.4, 0.06, 19.89], [6.82, 4.09, 6.87], [5.45, 2.73, 8.72], [6.82, 4.09, 10.58], [5.45, 2.73, 12.43], [6.82, 4.09, 14.29], [5.48, 2.73, 16.12], [6.82, 4.12, 17.95], [5.5, 2.73, 19.66], [6.82, 6.82, 6.87], [5.45, 5.45, 8.72], [6.82, 6.82, 10.58], [5.45, 5.45, 12.43], [6.82, 6.82, 14.29], [5.48, 5.48, 16.13], [6.82, 6.82, 18.19], [5.4, 5.4, 19.89], [2.73, 2.73, 31.72], [4.77, 0.68, 31.72], [2.73, 0.68, 30.29], [4.77, 2.73, 30.29], [4.77, 0.68, 28.86], [2.73, 2.73, 28.86], [4.77, 2.73, 27.43], [2.73, 0.68, 27.43], [2.73, 2.73, 26.04], [4.81, 0.65, 25.98], [2.73, 0.69, 24.62], [4.76, 2.73, 24.62], [4.78, 0.67, 23.11], [2.73, 2.73, 23.31], [4.66, 2.72, 21.76], [2.73, 0.8, 21.76], [6.82, 2.73, 31.72], [0.68, 0.68, 31.72], [6.82, 0.68, 30.29], [0.68, 2.73, 30.29], [0.68, 0.68, 28.86], [6.82, 2.73, 28.86], [0.68, 2.73, 27.43], [6.82, 0.68, 27.43], [6.82, 2.73, 26.0], [0.65, 0.65, 25.98], [6.82, 0.44, 24.42], [0.69, 2.72, 24.62], [0.67, 0.67, 23.11], [6.82, 2.73, 23.35], [0.8, 2.72, 21.76], [6.82, 1.32, 21.39], [2.73, 6.82, 31.72], [4.77, 4.77, 31.72], [2.73, 4.77, 30.29], [4.77, 6.82, 30.29], [4.77, 4.77, 28.86], [2.73, 6.82, 28.86], [4.77, 6.82, 27.43], [2.73, 4.77, 27.43], [2.73, 6.82, 26.0], [4.81, 4.8, 25.98], [2.73, 4.76, 24.62], [5.01, 6.82, 24.42], [4.78, 4.78, 23.11], [2.73, 6.82, 23.35], [4.14, 6.82, 21.39], [2.73, 4.65, 21.76], [6.82, 6.82, 31.72], [0.68, 4.77, 31.72], [6.82, 4.77, 30.29], [0.68, 6.82, 30.29], [0.68, 4.77, 28.86], [6.82, 6.82, 28.86], [0.68, 6.82, 27.43], [6.82, 4.77, 27.43], [6.82, 6.82, 26.13], [0.65, 4.8, 25.98], [6.82, 5.01, 24.42], [0.44, 6.82, 24.42], [0.68, 4.78, 23.11], [6.82, 6.82, 22.22], [1.32, 6.82, 21.39], [6.82, 4.14, 21.39]], "largest_force_eV_per_A": 0.056}, "run_times": ["structure search with the learned potential PET-MAD and D3 (136 atoms): 105 s on 16 vCPUs (AMD EPYC).", "r²SCAN+rVV10 relaxation of a slab in our DFT code, 3 runs (64 to 136 atoms): 96 to 2,040 s each on 16 vCPUs (AMD EPYC).", "r²SCAN+rVV10 single point of a slab in our DFT code (136 atoms): 347 s on 60 vCPUs (Intel Xeon).", "r²SCAN+rVV10 single point of a slab in our DFT code, 2 runs (64 to 72 atoms): 72 to 92 s each on 16 vCPUs (AMD EPYC)."]}